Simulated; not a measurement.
{"formula": "Sr4GdBiO8", "space_group": "P2/m", "property": "magnetic ordering temperature, exchange couplings and magnons", "method": {"name": "r²SCAN fit to collinear orders' energies, with a classical Monte Carlo", "program": "The DFT code and UppASD 6.0.2", "known_error": "Our tests had too few crystals with such spins to give its error."}, "notes": ["The couplings are from the energies of collinear orders, with the relaxed crystal held. 14 runs were made, in cells of up to 28 atoms. The k-meshes have 48 to 54 points.", "The magnons are from linear spin-wave theory without anisotropy.", "The Curie–Weiss temperature is much rougher than an ordering temperature, and can have the wrong sign where couplings compete.", "A coupling's neighbours are the number of such pairs that an atom of its first site has, on average.", "With the same couplings, quantum spins S would have mean-field and Curie–Weiss temperatures (S + 1)/S times as large as these classical ones.", "The model leaves out the spins' dipolar energy, which matters where they order at a few kelvin.", "The values leave out spin–orbit coupling.", "The remaining notes are on the crystal's structure and ground state.", "r²SCAN can choose the wrong magnetic order, or give one to a crystal that really has none."], "caution": "Some of these results are doubtful; see the notes after them.", "structure": {"cell": {"a": 6.194, "b": 3.524, "c": 10.252, "beta": 90.36}, "sites": [["Sr", "2m", 0.0643, 0, 0.311], ["Sr", "2m", 0.4242, 0, 0.8271], ["Gd", "1b", 0, 0.5, 0], ["Bi", "1h", 0.5, 0.5, 0.5], ["O", "2m", 0.2322, 0, 0.055], ["O", "2m", 0.2868, 0, 0.5443], ["O", "2n", 0.1437, 0.5, 0.795], ["O", "2n", 0.3696, 0.5, 0.3167]], "relaxed_in": "r²SCAN", "starting_structure": "a calculated one, made by putting other elements into a structure from the Materials Project or the Crystallography Open Database and relaxing it with the learned potential PET-OMat"}, "values": {"neel_temperature_K": 3.4, "mean_field_temperature_K": 8.4, "curie_weiss_temperature_K": -8.4, "model_keeps_the_order": true, "magnon_bandwidth_meV": 0.62, "fastest_magnon_speed_km_per_s": 0.31, "slowest_magnon_speed_km_per_s": 0.14, "mean_spins_with_what_they_induce_μB": {"Gd": 7.0}, "chief_couplings": [{"pair": "Gd–Gd", "distance_Å": 3.52, "neighbours": 2, "spins": "opposed", "J_meV": -0.97}, {"pair": "Gd–Gd", "distance_Å": 6.19, "neighbours": 2, "spins": "opposed", "J_meV": -0.07}, {"pair": "Gd–Gd", "distance_Å": 10.25, "neighbours": 2, "spins": "opposed", "J_meV": -0.05}]}, "ground_state": {"method": "r²SCAN", "program": "dft", "energy_above_hull_meV_per_atom": 47, "magnetic_order": "antiferromagnetic"}, "notes_on_the_results": {"notes": ["They are fitted to E = −Σ J e·e over pairs of unit vectors, so a positive J favours parallel spins. There are 4 couplings, out to 10.3 Å, which take in those of longer bonds. Of the couplings, 1 is too small to tell from none, and taken as none. The fit has no separate term for one bond within that reach, at 7.05 Å, so its coupling is either missing or taken in by others. The model lacks a coupling between spins two steps apart along a row of neighbours, at 7.0 Å, which no order in a merely doubled cell can show. The fit misses the energies by 0.04 meV per spin, where those energies span 2.2 meV per spin. So large a misfit could hide weak couplings that matter, so the results are rough.", "All of one atom's couplings add up to: Gd +2.16 meV. In such a sum each counts as positive where it favours this order. In the model, parallel spins lie 2.2 meV per spin above this order, with the structure held.", "In the model this order is stable against every small turn, so no spiral, canting or other order lies lower. But the coupling that the model lacks, two steps along a row, can turn such an order into a spiral, and usually lowers the ordering temperature. So a spiral isn't ruled out for the crystal.", "The remaining notes are on the crystal's structure and ground state.", "In r²SCAN, a gap as narrow as this crystal's is often half the real one, or less."]}, "run_times": {"this_property": ["r²SCAN single point, 14 runs (28 atoms, spin-polarised): from 13 s to 32 s (both of those: 48 k-points) on 16 vCPUs (Intel Xeon), summing to 5.5 min.", "UppASD, classical Heisenberg Monte Carlo temperature scan with the model's ground state and spin waves (2 spins and 6 couplings per cell, supercells of some thousands of spins): 15 s on 16 vCPUs (Intel Xeon).", "Together these used 93 vCPU-minutes."]}}